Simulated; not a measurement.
{"formula": "ThPaSbN2", "space_group": "I4mm", "property": "refractive index and optical absorption", "method": {"name": "r²SCAN with spin–orbit coupling, by independent particles, with the shift that would give HSE06's gap without the coupling, and without excitons, local fields or phonons", "program": "dft", "known_error": "In our tests it missed 15 measured gaps of compounds of Tl, Pb or Bi by 0.4 eV on average, mostly too low, and eight refractive indices were 4% too high."}, "notes": ["Each transition is smeared by 0.1 eV, which limits how well an onset is placed.", "The remaining notes are on the crystal's structure and ground state.", "Few compounds of Pa have been made, so a missing competing phase is likelier than usual.", "The ground state's two gaps alone don't show whether spin–orbit coupling has inverted the bands.", "With spin–orbit coupling a gap in r²SCAN is usually too narrow, unless the bands are inverted, so it needn't be nearer the real one than the gap without."], "caution": "The crystal's structure or ground state is in some doubt; see the notes after the results.", "values": {"refractive_index_at_long_wavelengths": 4.37, "electronic_permittivity": 19.1, "refractive_index_at_589_nm": 3.94, "refractive_index_at_589_nm_by_polarisation": {"across c": 3.85, "along c": 4.12}, "birefringence_at_long_wavelengths": 0.907, "birefringence_at_589_nm": 0.267, "abbe_number": null, "onset_of_direct_absorption_at_1_per_μm_eV": 0.5, "onset_above_band_gap_eV": 0.09, "onset_of_direct_absorption_at_10_per_μm_eV": 0.87, "direct_absorption_at_589_nm_per_μm": 30, "efficiency_of_an_ideal_solar_cell_0.5_μm_thick_by_direct_absorption_percent": 10.1}, "structure": {"cell": {"a": 3.99, "c": 12.734}, "sites": [["Th", "2a", 0, 0, 0], ["Pa", "2a", 0, 0, 0.3161], ["Sb", "2a", 0, 0, 0.6606], ["N", "4b", 0, 0.5, 0.3984]], "relaxed_in": "r²SCAN", "starting_structure": "a calculated one from the Alexandria database"}, "ground_state": {"method": "r²SCAN", "program": "dft", "energy_above_hull_meV_per_atom": 0, "magnetic_order": "none"}, "notes_on_the_results": {"notes": ["Every transition is moved up by 0.19 eV, which without the coupling would make the least direct gap 0.66 eV, as in HSE06. The coupling narrows r²SCAN's least direct gap by 0.20 eV, to 0.26 eV, which the shift makes 0.45 eV. It narrows r²SCAN's band gap by 0.22 eV, and the same change turns the 0.63 eV in HSE06 into 0.41 eV.", "Some polarisation reaches 1 per μm at 0.48 eV, and at 0.79 eV all of them do, a spread of 0.31 eV. By axis, it is first reached at 0.48 eV across c and 0.79 eV along c.", "Up to 7 eV, the mean ε₂, smoothed by 0.1 eV, has peaks of 10 at 1.0 eV and 14 at 3.4 eV.", "Light of 589 nm lies above the direct gap, so the index there is the real part of a complex one, which we haven't tested and which can change fast with the wavelength. The mean index doesn't rise from 656 nm to 486, where it is 3.92 and 3.51, so it has no Abbe number.", "Sunlight (AM1.5G) offers 66.9 mA/cm² above the band gap of 0.41 eV, of which a film 500 nm thick on a mirror, with no reflection at its front, absorbs 66.1. With only the radiative loss of a perfect absorber with that gap, a film's efficiency would be 10.1%.", "Without the coupling, by the same functional and shift, absorption would reach 1 per μm at 0.69 eV, which is 0.06 eV above its band gap of 0.63 eV; the spread between polarisations would be 0.49 eV; at 589 nm the absorption would be 32 per μm and the index 4.15; a film's efficiency would be 20.1%.", "The coupling could be strong enough here to have inverted the bands, which this crystal's symmetry wouldn't show. If it has, this isn't an ordinary insulator's spectrum. r²SCAN misplaces the f levels of Pa, so the transitions from or to them are unreliable.", "The remaining notes are on the crystal's structure and ground state.", "In r²SCAN, a gap as narrow as this crystal's is often half the real one, or less."]}, "run_times": {"this_property": ["r²SCAN single point (5 atoms, 100 k-points): 8 s on 4 vCPUs (Intel Xeon).", "HSE06 single point with band energies (5 atoms, 147 k-points, bands at 3 k-points): 66 s on 16 vCPUs (Intel Xeon).", "HSE06 single point (5 atoms, 147 k-points): 22 s on 16 vCPUs (Intel Xeon).", "r²SCAN+SOC single point with band energies (5 atoms, 147 k-points, with a search for the band edges over many further k-points): 11 s on 16 vCPUs (Intel Xeon).", "r²SCAN+SOC ground state and band symmetries (5 atoms, 8×8×8 k-mesh): 26 s on 16 vCPUs (Intel Xeon).", "r²SCAN+SOC single point with independent-particle optics (5 atoms, 243 k-points, 30,375-point k-mesh for the optics, 90 empty bands): 17 min on 32 vCPUs (Intel Xeon).", "r²SCAN single point with independent-particle optics (5 atoms, 243 k-points, 30,375-point k-mesh for the optics, 70 bands): 95 s on 16 vCPUs (Intel Xeon).", "r²SCAN single point with independent-particle optics (5 atoms, 400 k-points, 200-point k-mesh for the optics, 70 bands, k·p interpolation between the k-points): 46 s on 4 vCPUs (Intel Xeon).", "Together these used 9.8 vCPU-hours."]}}